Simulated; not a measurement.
{"formula": "Cs2KScBi2", "space_group": "Ibam", "property": "electric field gradients and quadrupole couplings", "method": {"name": "r²SCAN+rVV10", "program": "dft", "known_error": "In our tests on 74 crystals, 83 quadrupole couplings of various elements lay typically 10% from the measured ones, and within 25% four times in five, though small ones can be far off."}, "notes": ["The gradients are for atoms at rest. Vzz is the tensor's principal value of largest size. A coupling is the size of eQVzz/h, for the isotope's tabulated quadrupole moment Q (Stone, IAEA, INDC(NDS)-0833, 2021, and for Bi arXiv:2503.19488). The gradients are calculated with harder PAW data than usual, which can change the gradients at elements other than Bi by about a tenth.", "Spin–orbit coupling is left out, which can move the gradients at and beside Bi. In our tests it moved some heavy elements' by next to nothing, and Bi's in Bi₂Se₃ by over half.", "The remaining notes are on the crystal's structure and ground state.", "Without spin–orbit coupling, the gap in r²SCAN+rVV10 of a compound of Pb, Bi or Po can be far wider than the real one, as it is in PbTe and Bi₂Te₃.", "With spin–orbit coupling a gap in r²SCAN+rVV10 is usually too narrow, so it needn't be nearer the real one than the gap without."], "caution": "Some of these results are doubtful; see the notes after them.", "structure": {"cell": {"a": 8.089, "b": 17.291, "c": 7.55}, "sites": [["Cs", "8j", 0.2317, 0.1783, 0], ["K", "4a", 0, 0, 0.25], ["Sc", "4b", 0.5, 0, 0.25], ["Bi", "8j", 0.1947, 0.4048, 0]], "relaxed_in": "r²SCAN+rVV10", "starting_structure": "a calculated one from the Alexandria database"}, "values": {"sites": {"Cs": {"Vzz_1e21_V_per_m2": 5.16, "asymmetry": 0.9, "isotope": "133Cs", "quadrupole_coupling_size_MHz": 0.428, "highest_NQR_line_MHz": 0.084}, "K": {"Vzz_1e21_V_per_m2": -2.81, "asymmetry": 0.31, "isotope": "39K", "quadrupole_coupling_size_MHz": 4.1, "highest_NQR_line_MHz": 2.08}, "Sc": {"Vzz_1e21_V_per_m2": -1.8, "asymmetry": 0.03, "isotope": "45Sc", "quadrupole_coupling_size_MHz": 9.6, "highest_NQR_line_MHz": 2.06}, "Bi": {"Vzz_1e21_V_per_m2": 13.4, "asymmetry": 0.33, "Vzz_axis": "at 83° to its shortest bond (to Sc)", "isotope": "209Bi", "quadrupole_coupling_size_MHz": 137, "highest_NQR_line_MHz": 22.6}}}, "ground_state": {"method": "r²SCAN+rVV10", "program": "dft", "energy_above_hull_meV_per_atom": 0, "magnetic_order": "none"}, "notes_on_the_results": {"notes": ["By Löwdin's projections, Bi's p orbital along the axis of Vzz holds 1.40 electrons, and the two across it 1.40 each on average. These counts move charge from anions to cations, so they compare only between sites with like neighbours, and to about 0.03 electron. In our tests an imbalance of under 0.2 electron followed the gradient poorly.", "Where the asymmetry is near 1, Vzz's sign and axis say little."]}, "run_times": {"this_property": ["r²SCAN+rVV10 single point with electric field gradients (12 atoms, 75 k-points, 800 eV cutoff): 3.0 min on 4 vCPUs (Intel Xeon).", "r²SCAN+rVV10 single point (12 atoms, 75 k-points): 80 s on 4 vCPUs (Intel Xeon).", "Together these used 17 vCPU-minutes."]}}